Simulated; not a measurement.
{"formula": "Mn2PtAu6", "space_group": "C2/m", "property": "altermagnetism and spin splitting", "method": {"name": "r²SCAN", "program": "dft", "known_error": "Its classing of a given order agreed with a second analysis for all 137 antiferromagnets in our tests, so it is as sure as the calculated order and structure."}, "notes": ["In the calculated order, spins are opposed in all of the Mn–Mn pairs at 3.08 Å and in none at 3.90 Å. The real crystal's pattern can be another.", "The values leave out spin–orbit coupling.", "The remaining notes are on the crystal's structure and ground state.", "r²SCAN can give a metal moments that are too large, or that the real one lacks, and can choose the wrong order."], "values": {"is_altermagnet": false, "largest_spin_moment_within_a_sphere_μB": 4.26}, "structure": {"cell": {"a": 12.454, "b": 3.899, "c": 6.527, "beta": 108.11}, "sites": [["Mn", "4i", 0.445, 0, 0.6808], ["Pt", "2a", 0, 0, 0], ["Au", "4i", 0.1039, 0, 0.6612], ["Au", "4i", 0.2179, 0, 0.3373], ["Au", "4i", 0.3349, 0, -0.0014]], "relaxed_in": "r²SCAN", "starting_structure": "a calculated one from the Alexandria database"}, "ground_state": {"method": "r²SCAN", "program": "dft", "energy_above_hull_meV_per_atom": 38, "magnetic_order": "antiferromagnetic"}, "notes_on_the_results": {"notes": ["It isn't an altermagnet, since a translation takes one spin's atoms to the other's, which makes the two spins' bands the same at every k-point. None of the orders that were searched is one."]}}